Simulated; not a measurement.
{"formula": "PbBi2Se2S2", "space_group": "R-3m", "property": "relaxed structure and formation energy", "method": {"name": "r²SCAN+rVV10", "program": "dft", "known_error": "On layered crystals in our tests, it missed measured formation enthalpies by 0.08 eV per atom and volumes by 1.9% on average. Its competing phases and elements may have used any of our builds. Put on one zero, their energies agreed within 0.13 meV per atom in nine of ten, but about one magnetic run in fifty ended in another state."}, "notes": ["A learned potential took the relaxation's first steps, and DFT finished it. No distortion of lower symmetry was looked for, except any that an order of spins or orbitals brings, so the crystal may be unstable against one.", "The values with spin–orbit coupling rest on a further run, with no atom moved. All the others leave it out. In our tests on four compounds of Pb, formation energies lay 0.12 eV per atom below measured enthalpies on average without the coupling, and 0.03 below with it.", "The hull is built from a list of measured and predicted phases of these elements, in the same method. Most of those were relaxed by a learned potential and then loosely by DFT, which in a few left the potential's cell as it was.", "Without spin–orbit coupling, which lowers free atoms of Tl, Pb, Bi and Po, the cohesive energy is too high.", "The formation energy is relative to fcc Pb, rhombohedral Bi, trigonal Se and orthorhombic S₈.", "Our list of phases has no other structure of this formula, so none was compared.", "Its two gaps alone don't show whether spin–orbit coupling has inverted the bands.", "Without spin–orbit coupling, the gap in r²SCAN+rVV10 of a compound of Pb, Bi or Po can be far wider than the real one, as it is in PbTe and Bi₂Te₃.", "With spin–orbit coupling a gap in r²SCAN+rVV10 is usually too narrow, unless the bands are inverted, so it needn't be nearer the real one than the gap without."], "caution": "Some of these results are doubtful; see the notes after them.", "values": {"formation_energy_eV_per_atom": -0.511, "energy_above_hull_meV_per_atom": 1, "cohesive_energy_eV_per_atom": 3.33, "band_gap_eV": 0.65, "gap_is_direct": true, "least_direct_gap_eV": 0.65, "density_g_per_cm3": 7.31, "volume_Å3_per_atom": 27.5, "magnetic_order": "none", "formation_energy_with_spin_orbit_eV_per_atom": -0.4, "band_gap_with_spin_orbit_eV": 0.08, "least_direct_gap_with_spin_orbit_eV": 0.08, "dimensions_of_bonding": 2, "is_polar": false, "nearest_neighbours_Å": {"Bi–Se": 2.84, "Pb–S": 2.95}, "neighbours": {"Pb": "6 S at 2.95 Å [PbS₆ octahedron]", "Bi": "3 Se at 2.84 Å and 3 S at 3.00 Å", "Se": "3 Bi at 2.84 Å", "S": "3 Pb at 2.95 Å and 3 Bi at 3.00 Å"}, "lowest_mixture_of_other_formulas": [{"formula": "Bi2Se2S", "space_group": "R-3m", "share_of_atoms": 0.476, "formation_energy_eV_per_atom": -0.445, "structure_is_by_analogy": true}, {"formula": "PbBi2S4", "space_group": "Pnma", "share_of_atoms": 0.333, "formation_energy_eV_per_atom": -0.519, "structure_is_from": "the Materials Project"}, {"formula": "PbSe", "space_group": "Fm-3m", "share_of_atoms": 0.191, "formation_energy_eV_per_atom": -0.669, "structure_is_from": "the Materials Project"}], "energy_above_that_mixture_meV_per_atom": 1}, "structure": {"cell": {"a": 4.122, "c": 39.239}, "sites": [["Pb", "3a", 0, 0, 0], ["Bi", "6c", 0, 0, 0.4243], ["Se", "6c", 0, 0, 0.1306], ["S", "6c", 0, 0, 0.2887]], "relaxed_in": "r²SCAN+rVV10", "before_relaxation": {"source": "a guess, made by putting other elements into another crystal's structure, and relaxing or resizing it with learned potentials", "space_group": "R-3m", "cell": {"a": 4.144, "c": 39.958}, "sites": [["Pb", "3a", 0, 0, 0], ["Bi", "6c", 0, 0, 0.4232], ["Se", "6c", 0, 0, 0.1291], ["S", "6c", 0, 0, 0.289]]}}, "notes_on_the_results": {"notes": ["With a gap as narrow as this crystal's, r²SCAN+rVV10 can put the wrong valley lowest, as it does in Ge.", "Through its 6 S, Pb shares edges with 6 Pb and 6 Bi, and corners with 6 Bi. Through its 3 Se and 3 S, Bi shares edges with 3 Pb and 6 Bi, and corners with 3 Pb.", "The strongest bonds, judged by their lengths, form layers, and the shortest contact between those is Se–Se at 3.70 Å.", "The relaxed crystal is itself among the listed phases, one built by analogy with a form of PbBi₂Te₂S₂.", "No moments survive from a start with parallel spins.", "The band gap is direct, at the zone-boundary point k = (0, 0, 1.5). Here k is in the reciprocal axes of the conventional cell."]}, "run_times": {"relaxation_and_ground_state": ["The learned potential PET-MAD, first guess at the structure, which DFT may not use (7 atoms): 11 s on 4 vCPUs (AMD EPYC).", "r²SCAN+rVV10 single point, 2 runs (7 atoms): 3 s (49 k-points) and 6 s (64 k-points, spin-polarised) on 4 vCPUs (AMD EPYC).", "r²SCAN+rVV10 relaxation (7 atoms, 64 k-points, 6 steps): 7 s on 4 vCPUs (AMD EPYC).", "r²SCAN+rVV10 relaxation (7 atoms, 256 k-points, 6 steps): 10 s on 16 vCPUs (AMD EPYC).", "r²SCAN+rVV10 single point with band energies, 2 runs (7 atoms, 64 k-points): 10 s (bands at 3 k-points) and 11 s (bands at 49 k-points) on 4 vCPUs (Intel Xeon).", "r²SCAN+rVV10+SOC single point with band energies (7 atoms, 49 k-points, bands at 8 k-points): 17 s on 4 vCPUs (Intel Xeon).", "r²SCAN+rVV10+SOC single point with band energies (7 atoms, 49 k-points, with a search for the band edges over many further k-points): 9 s on 16 vCPUs (Intel Xeon).", "Together these used 9.4 vCPU-minutes."]}}